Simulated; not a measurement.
{"series": "The Be–Nb system: Hall coefficients", "what_changes": "the structure, and the share of Nb where the formulas differ", "about": "These values are gathered from the members' own records, and the series may have further members that aren't given here. A pair of members is compared in the methods that have both. The methods disagree on it if two put it in opposite orders, each by more than any stated margin, and it's otherwise too close to tell if one is within that margin. Signs are counted likewise. A percentage is null where the mean size is within the margin. Agreement between methods doesn't show that they're right.", "quantities": [{"quantity": "the mean weak-field Hall coefficient at 295 K, for equal mean free paths, in 1e-10 m³/C", "methods_and_checks": ["Plane-wave PAW DFT, on perfect crystals at zero pressure, some of which may really be disordered, or stable only at another pressure or temperature. The main method is r²SCAN. Every method takes the main one's 0 K lattice. The transport is semiclassical, and the scattering isn't calculated: all states are assumed to have equal paths. The mean is a third of the Hall tensor's trace, and is negative for electrons. Our Hall coefficients missed their lab check, which was fixed beforehand for equal paths. In 15 nonmagnetic compounds at room temperature, two of them silicides and none an aluminide, the main method's differed from the measured ones by a median 59%, with one sign wrong, and 5 of 14 elements' signs were wrong too. For equal times the compounds' differed by 57%, with no sign wrong. With the phonons' own scattering they differed by 39%, with no sign wrong, in the 14 that gave a value. Most of the measurements are of films or were read off figures, and three doubtful ones were left out. Other studies of three of our worst misses, which we looked for only afterwards, differ from those used by up to tenfold and lie nearer to ours, so these figures may overstate our errors up to twofold."], "members": [{"member": "NbBe12 (I4/mmm)", "r²SCAN": 4.29, "PBEsol": 3.25, "LAK": 5.27, "HSE06": 5.79, "r²SCAN with spin–orbit coupling": 4.39}, {"member": "Nb2Be17 (R-3m)", "note": "In HSE06 the program warned of a possible lower state, with a gap or unpaired spins, though true metals can get that warning too. None was searched for.", "r²SCAN": 2.97, "PBEsol": 3.03, "LAK": 3.0, "HSE06": 3.0, "r²SCAN with spin–orbit coupling": 2.97}, {"member": "NbBe3 (R-3m)", "r²SCAN": -4.18, "PBEsol": -4.58, "LAK": -3.41, "HSE06": -3.27, "r²SCAN with spin–orbit coupling": -4.18}, {"member": "NbBe2 (Fd-3m)", "note": "In HSE06 the program warned of a possible lower state, with a gap or unpaired spins, though true metals can get that warning too. None was searched for. In r²SCAN its bands' parts of the mean Hall coefficient for equal paths nearly cancel, so unequal scattering could change even its sign.", "r²SCAN": 3.46, "PBEsol": 1.27, "LAK": 2.21, "HSE06": 2.38, "r²SCAN with spin–orbit coupling": 3.41}, {"member": "Nb3Be2 (P4/mbm)", "note": "In HSE06 the program warned of a possible lower state, with a gap or unpaired spins, though true metals can get that warning too. None was searched for.", "r²SCAN": 2.15, "PBEsol": 1.93, "LAK": 2.17, "HSE06": 2.09, "r²SCAN with spin–orbit coupling": 2.18}], "agreement": {"margin": 0.05, "all methods": {"on_each_member's_sign": {"agree": 5, "disagree": 0}, "on_each_pair's_order": {"agree": 8, "disagree": 2}}, "PBEsol against r²SCAN": {"on_each_member's_sign": {"agree": 5, "disagree": 0}, "on_each_pair's_order": {"agree": 8, "disagree": 2}, "mean_difference": -0.758, "mean_absolute_difference_as_percent_of_the_mean_size": 22.9, "mean_absolute_difference_in_changes_between_members_as_percent_of_their_mean_size": 29.2}, "LAK against r²SCAN": {"on_each_member's_sign": {"agree": 5, "disagree": 0}, "on_each_pair's_order": {"agree": 8, "disagree": 1, "too_close_to_tell": 1}, "mean_difference": 0.11, "mean_absolute_difference_as_percent_of_the_mean_size": 17.9, "mean_absolute_difference_in_changes_between_members_as_percent_of_their_mean_size": 28.5}, "HSE06 against r²SCAN": {"on_each_member's_sign": {"agree": 5, "disagree": 0}, "on_each_pair's_order": {"agree": 9, "disagree": 1}, "mean_difference": 0.26, "mean_absolute_difference_as_percent_of_the_mean_size": 21.0, "mean_absolute_difference_in_changes_between_members_as_percent_of_their_mean_size": 33.6}, "r²SCAN with spin–orbit coupling against r²SCAN": {"on_each_member's_sign": {"agree": 5, "disagree": 0}, "on_each_pair's_order": {"agree": 10, "disagree": 0}, "mean_difference": 0.016, "mean_absolute_difference_as_percent_of_the_mean_size": 1.1, "mean_absolute_difference_in_changes_between_members_as_percent_of_their_mean_size": 1.8}}}, {"quantity": "the mean weak-field Hall coefficient at 295 K, for equal relaxation times, in 1e-10 m³/C", "methods_and_checks": ["Plane-wave PAW DFT, on perfect crystals at zero pressure, some of which may really be disordered, or stable only at another pressure or temperature. The main method is r²SCAN. Every method takes the main one's 0 K lattice. The transport is semiclassical, and the scattering isn't calculated: all states are assumed to have equal times. The mean is a third of the Hall tensor's trace, and is negative for electrons. Our Hall coefficients missed their lab check, which was fixed beforehand for equal paths. In 15 nonmagnetic compounds at room temperature, two of them silicides and none an aluminide, the main method's differed from the measured ones by a median 59%, with one sign wrong, and 5 of 14 elements' signs were wrong too. For equal times the compounds' differed by 57%, with no sign wrong. With the phonons' own scattering they differed by 39%, with no sign wrong, in the 14 that gave a value. Most of the measurements are of films or were read off figures, and three doubtful ones were left out. Other studies of three of our worst misses, which we looked for only afterwards, differ from those used by up to tenfold and lie nearer to ours, so these figures may overstate our errors up to twofold."], "members": [{"member": "NbBe12 (I4/mmm)", "r²SCAN": 6.0, "PBEsol": 5.83, "LAK": 6.11, "HSE06": 6.22, "r²SCAN with spin–orbit coupling": 6.01}, {"member": "Nb2Be17 (R-3m)", "note": "In HSE06 the program warned of a possible lower state, with a gap or unpaired spins, though true metals can get that warning too. None was searched for.", "r²SCAN": 3.57, "PBEsol": 3.67, "LAK": 3.62, "HSE06": 3.56, "r²SCAN with spin–orbit coupling": 3.5}, {"member": "NbBe3 (R-3m)", "r²SCAN": -1.67, "PBEsol": -2.46, "LAK": -0.073, "HSE06": -0.081, "r²SCAN with spin–orbit coupling": -1.35}, {"member": "NbBe2 (Fd-3m)", "note": "In HSE06 the program warned of a possible lower state, with a gap or unpaired spins, though true metals can get that warning too. None was searched for. In r²SCAN its bands' parts of the mean Hall coefficient for equal paths nearly cancel, so unequal scattering could change even its sign.", "r²SCAN": 3.14, "PBEsol": -2.53, "LAK": 2.19, "HSE06": 2.34, "r²SCAN with spin–orbit coupling": 2.6}, {"member": "Nb3Be2 (P4/mbm)", "note": "In HSE06 the program warned of a possible lower state, with a gap or unpaired spins, though true metals can get that warning too. None was searched for.", "r²SCAN": 1.76, "PBEsol": 1.73, "LAK": 1.54, "HSE06": 1.4, "r²SCAN with spin–orbit coupling": 1.78}], "agreement": {"margin": 0.05, "all methods": {"on_each_member's_sign": {"agree": 4, "disagree": 1}, "on_each_pair's_order": {"agree": 8, "disagree": 2}}, "PBEsol against r²SCAN": {"on_each_member's_sign": {"agree": 4, "disagree": 1}, "on_each_pair's_order": {"agree": 8, "disagree": 2}, "mean_difference": -1.31, "mean_absolute_difference_as_percent_of_the_mean_size": 41.9, "mean_absolute_difference_in_changes_between_members_as_percent_of_their_mean_size": 71.7}, "LAK against r²SCAN": {"on_each_member's_sign": {"agree": 5, "disagree": 0}, "on_each_pair's_order": {"agree": 10, "disagree": 0}, "mean_difference": 0.117, "mean_absolute_difference_as_percent_of_the_mean_size": 18.1, "mean_absolute_difference_in_changes_between_members_as_percent_of_their_mean_size": 31.6}, "HSE06 against r²SCAN": {"on_each_member's_sign": {"agree": 5, "disagree": 0}, "on_each_pair's_order": {"agree": 10, "disagree": 0}, "mean_difference": 0.128, "mean_absolute_difference_as_percent_of_the_mean_size": 18.5, "mean_absolute_difference_in_changes_between_members_as_percent_of_their_mean_size": 31.2}, "r²SCAN with spin–orbit coupling against r²SCAN": {"on_each_member's_sign": {"agree": 5, "disagree": 0}, "on_each_pair's_order": {"agree": 10, "disagree": 0}, "mean_difference": -0.052, "mean_absolute_difference_as_percent_of_the_mean_size": 5.9, "mean_absolute_difference_in_changes_between_members_as_percent_of_their_mean_size": 10.6}}}, {"quantity": "the transverse magnetoresistance at 295 K, in 10 T and for a path of 10 nm, in %", "methods_and_checks": ["Plane-wave PAW DFT, on perfect crystals at zero pressure, some of which may really be disordered, or stable only at another pressure or temperature. The main method is r²SCAN. Every method takes the main one's 0 K lattice. The transport is semiclassical, and the scattering isn't calculated: all states are assumed to have equal paths. It's a mean over three axes at right angles, and has no lab check."], "members": [{"member": "NbBe12 (I4/mmm)", "r²SCAN": 2.5, "PBEsol": 2.5, "LAK": 2.3, "HSE06": 2.2, "r²SCAN with spin–orbit coupling": 2.3}, {"member": "Nb2Be17 (R-3m)", "note": "In HSE06 the program warned of a possible lower state, with a gap or unpaired spins, though true metals can get that warning too. None was searched for.", "r²SCAN": 1.9, "PBEsol": 1.8, "LAK": 1.8, "HSE06": 1.8, "r²SCAN with spin–orbit coupling": 1.7}, {"member": "NbBe3 (R-3m)", "r²SCAN": 1.8, "PBEsol": 1.9, "LAK": 1.8, "HSE06": 1.7, "r²SCAN with spin–orbit coupling": 1.8}, {"member": "NbBe2 (Fd-3m)", "note": "In HSE06 the program warned of a possible lower state, with a gap or unpaired spins, though true metals can get that warning too. None was searched for.", "r²SCAN": 2.0, "PBEsol": 2.3, "LAK": 1.4, "HSE06": 1.3, "r²SCAN with spin–orbit coupling": 1.9}, {"member": "Nb3Be2 (P4/mbm)", "note": "In HSE06 the program warned of a possible lower state, with a gap or unpaired spins, though true metals can get that warning too. None was searched for.", "r²SCAN": 1.9, "PBEsol": 2.1, "LAK": 1.8, "HSE06": 1.7, "r²SCAN with spin–orbit coupling": 2.9}], "agreement": {"margin": 0.01, "all methods": {"on_each_member's_sign": {"agree": 5, "disagree": 0}, "on_each_pair's_order": {"agree": 3, "disagree": 6, "too_close_to_tell": 1}}, "PBEsol against r²SCAN": {"on_each_member's_sign": {"agree": 5, "disagree": 0}, "on_each_pair's_order": {"agree": 8, "disagree": 1, "too_close_to_tell": 1}, "mean_difference": 0.1, "mean_absolute_difference_as_percent_of_the_mean_size": 6.9, "mean_absolute_difference_in_changes_between_members_as_percent_of_their_mean_size": 66.7}, "LAK against r²SCAN": {"on_each_member's_sign": {"agree": 5, "disagree": 0}, "on_each_pair's_order": {"agree": 4, "disagree": 3, "too_close_to_tell": 3}, "mean_difference": -0.2, "mean_absolute_difference_as_percent_of_the_mean_size": 9.9, "mean_absolute_difference_in_changes_between_members_as_percent_of_their_mean_size": 86.7}, "HSE06 against r²SCAN": {"on_each_member's_sign": {"agree": 5, "disagree": 0}, "on_each_pair's_order": {"agree": 5, "disagree": 3, "too_close_to_tell": 2}, "mean_difference": -0.28, "mean_absolute_difference_as_percent_of_the_mean_size": 13.9, "mean_absolute_difference_in_changes_between_members_as_percent_of_their_mean_size": 93.3}, "r²SCAN with spin–orbit coupling against r²SCAN": {"on_each_member's_sign": {"agree": 5, "disagree": 0}, "on_each_pair's_order": {"agree": 6, "disagree": 3, "too_close_to_tell": 1}, "mean_difference": 0.1, "mean_absolute_difference_as_percent_of_the_mean_size": 14.9, "mean_absolute_difference_in_changes_between_members_as_percent_of_their_mean_size": 173.3}}}]}